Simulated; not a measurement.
{"formula": "LaCrO4", "space_group": "P2_1/c", "property": "magnetic ordering temperature, exchange couplings and magnons", "method": {"name": "r²SCAN+U (U = 1 eV on Cr) fit to collinear orders' energies, with a classical Monte Carlo", "program": "The DFT code and UppASD 6.0.2", "known_error": "On oxides and fluorides with a U it was mostly too low, and came within a quarter of the measured ordering temperature for 7 of 9 in our first test but only 1 of 11 in a second, where it gave 0.1 to 2 times the measured one, and it was far too high for a ferromagnetic iodide."}, "notes": ["These values belong to the calculated collinear order, which may well not be the real one, and another order would have others.", "The couplings are from the energies of collinear orders, with the relaxed crystal held. 27 runs were made, in cells of up to 48 atoms. The k-meshes have 30 to 60 points.", "The Curie–Weiss temperature is much rougher than an ordering temperature, and can have the wrong sign where couplings compete.", "A coupling's neighbours are the number of such pairs that an atom of its first site has, on average.", "With the same couplings, quantum spins S would have mean-field and Curie–Weiss temperatures (S + 1)/S times as large as these classical ones.", "With a U the couplings and magnons may still be too strong. Classical spins order too low, which can hide that in the temperature.", "The remaining notes are on the crystal's structure and ground state.", "r²SCAN+U can choose the wrong magnetic order, or give one to a crystal that really has none."], "caution": "The crystal's structure or ground state is in some doubt; see the notes after the results.", "values": {"curie_temperature_K": 15, "mean_field_temperature_K": 19, "curie_weiss_temperature_K": 19, "model_keeps_the_order": true, "magnon_bandwidth_meV": 17, "spin_wave_stiffness_meV_Å2": 41, "exchange_stiffness_pJ_per_m": 0.2, "mean_spins_with_what_they_induce_μB": {"Cr": 1.0}, "chief_couplings": [{"pair": "Cr–Cr", "distance_Å": 4.2, "neighbours": 2, "J_meV": 0.28}, {"pair": "Cr–Cr", "distance_Å": 4.24, "neighbours": 1, "J_meV": 0.09}, {"pair": "Cr–Cr", "distance_Å": 4.35, "neighbours": 2, "J_meV": 0.25}, {"pair": "Cr–Cr", "distance_Å": 4.8, "neighbours": 1, "J_meV": 1.38}, {"pair": "Cr–Cr", "distance_Å": 5.6, "neighbours": 2, "J_meV": 0.39}, {"pair": "Cr–Cr", "distance_Å": 5.7, "neighbours": 1, "J_meV": 0.12}, {"pair": "Cr–Cr", "distance_Å": 5.94, "neighbours": 2, "J_meV": 0.07}, {"pair": "Cr–Cr", "distance_Å": 5.96, "neighbours": 1, "J_meV": 0.02}, {"pair": "Cr–Cr", "distance_Å": 6.37, "neighbours": 1, "J_meV": 0.31}, {"pair": "Cr–Cr", "distance_Å": 6.69, "neighbours": 2, "J_meV": 0.49}, {"pair": "Cr–Cr", "distance_Å": 7.07, "neighbours": 2, "J_meV": 0.07}, {"pair": "Cr–Cr", "distance_Å": 7.22, "neighbours": 2, "J_meV": 0.1}, {"pair": "Cr–Cr", "distance_Å": 7.32, "neighbours": 2, "J_meV": -0.09}]}, "structure": {"cell": {"a": 6.687, "b": 7.225, "c": 8.346, "beta": 125.24}, "sites": [["La", "4e", 0.1794, 0.1566, 0.2819], ["Cr", "4e", 0.31, 0.6659, 0.1962], ["O", "4e", 0.1003, 0.6611, 0.6081], ["O", "4e", 0.1809, 0.0004, 0.7544], ["O", "4e", 0.3419, 0.6145, 0.0143], ["O", "4e", 0.395, 0.2105, 0.1212]], "relaxed_in": "r²SCAN+U (U = 1 eV on Cr)", "starting_structure": "a calculated one from the Materials Project"}, "ground_state": {"method": "r²SCAN+U", "program": "dft", "energy_above_hull_meV_per_atom": 0, "magnetic_order": "ferromagnetic", "kind_of_order_is_decided_in_this_method": false}, "notes_on_the_results": {"notes": ["They are fitted to E = −Σ J e·e over pairs of unit vectors, so a positive J favours parallel spins. There are 16 couplings, out to 7.9 Å, which take in those of longer bonds. Of the couplings, 3 are too small to tell from none, and taken as none. The fit misses the energies by 0.01 meV per spin, where those energies span 4.3 meV per spin.", "All of one atom's couplings add up to: Cr +5.04 meV.", "In the model this order is stable against every small turn, so no spiral, canting or other order lies lower.", "The magnons are from linear spin-wave theory without anisotropy. Their stiffness is the geometric mean of three principal values that run from 31 to 70 meV Å².", "The remaining notes are on the crystal's structure and ground state.", "The magnetic order is undecided, since the lowest states are too close to rank with confidence.", "In our tests on oxides of tetravalent or pentavalent Cr, so narrow a gap in r²SCAN with a U was typically a quarter of HSE06's. So it may be several times too narrow, though the only one that we could set against measurement was too wide."]}, "run_times": {"this_property": ["r²SCAN+U single point, 27 runs (spin-polarised): from 34 s (24 atoms, 60 k-points) to 2.7 min (48 atoms, 30 k-points) on 16 vCPUs, summing to 31 min.", "UppASD, classical Heisenberg Monte Carlo temperature scan with the model's ground state and spin waves (4 spins and 42 couplings per cell, supercells of some thousands of spins): 16 s on 16 vCPUs (Intel Xeon).", "Together these used 8.5 vCPU-hours."]}}